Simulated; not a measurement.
{"formula": "Mg4CdS5", "space_group": "I-4m2", "property": "piezoelectric response", "method": {"name": "r²SCAN, from the Berry phases and stresses of strained cells, the Born charges and the vibrations at Γ, at 0 K", "program": "dft", "known_error": "In our tests of r²SCAN on three crystals like wurtzite, d₃₃ was 2 to 20% from the measured one, and a soft crystal's coefficients, or those whose electrons' and atoms' parts largely cancel, can be much further off."}, "notes": ["The coefficients are the independent ones of one domain, in Voigt's notation, with x along a and y in the plane of a and b. e is for a held strain, and d for a free crystal.", "The remaining notes are on the crystal's structure and ground state.", "The gap in r²SCAN is typically 20 to 30% too narrow, by our tests."], "structure": {"cell": {"a": 4.037, "c": 28.479}, "sites": [["Mg", "4e", 0, 0, 0.2009], ["Mg", "4e", 0, 0, 0.3974], ["Cd", "2a", 0, 0, 0], ["S", "2c", 0, 0.5, 0.25], ["S", "4f", 0, 0.5, 0.054], ["S", "4f", 0, 0.5, 0.6518]], "relaxed_in": "r²SCAN", "starting_structure": "a calculated one, made by putting other elements into a structure from the Materials Project or the Crystallography Open Database and relaxing it with the learned potential PET-OMat"}, "values": {"largest_longitudinal_e_C_per_m2": 0.35, "largest_longitudinal_d_pC_per_N": 5.8, "largest_shear_d_pC_per_N": 10.4, "size_of_hydrostatic_d_pC_per_N": 0.0, "largest_longitudinal_g_mV_m_per_N": 92.3, "largest_thickness_coupling_k2_percent": 2.0, "largest_shear_thickness_coupling_k2_percent": 4.9, "largest_clamped_film_e31f_C_per_m2": 0.32, "largest_harvesting_figure_GPa": 1.7, "e_C_per_m2": {"e15": -0.3, "e31": -0.31}, "d_pC_per_N": {"d15": -9.9, "d31": -5.2}, "elastic_constants_GPa": {"C11": 94.2, "C12": 33.7, "C13": 52.7, "C33": 73.5, "C44": 30.3, "C66": 11.4}}, "ground_state": {"method": "r²SCAN", "program": "dft", "energy_above_hull_meV_per_atom": 27, "magnetic_order": "none"}, "notes_on_the_results": {"notes": ["The longitudinal e is largest in size along (x, y, z) = (0.82, 0.00, 0.58), at −0.35 C/m². Of that, +0.52 comes from the electrons with the atoms held, and −0.87 from the atoms' shifts.", "A plate's most nearly longitudinal thickness vibration has a coupling k² of up to 2.0%, with the plate's normal along (x, y, z) = (0.81, 0.00, 0.58). Along it, the static permittivity with the cell held is 6.7, and the stiffness against stretching is 100 GPa. A shear thickness vibration's k² is up to 4.9%, with the normal along (x, y, z) = (0.50, 0.50, 0.71). Its motion is along (x, y, z) = (0.71, −0.71, 0.00), with an e of 0.31 C/m² in size and a stiffness at zero field of 30.2 GPa. The static permittivity along that normal is 6.7.", "In a film that its substrate holds in the plane, the transverse coefficient e₃₁,f, which is the charge on its faces for a stretch in the plane, is up to 0.32 C/m² in size, with the film's normal along (x, y, z) = (0.82, 0.00, 0.58). With that normal, e₃₁,f is +0.32 C/m² for a stretch along (x, y, z) = (0.00, 1.00, 0.00), against +0.31 for one across that. Of the +0.32, −0.46 comes from the electrons with the atoms held, and +0.78 from the atoms' shifts. The harvesting figure e₃₁,f²/ε is up to 1.7 GPa, with the normal along (x, y, z) = (0.82, 0.00, 0.58), where the film's relative permittivity is 6.9.", "In size, the largest longitudinal d is 5.8 pC/N, along (x, y, z) = (0.82, 0.00, 0.58). The largest voltage coefficient g of a plate with electrodes on its faces, which is d over the free crystal's permittivity, both along its normal, is 92.3 mV m/N, along (x, y, z) = (0.82, 0.00, 0.58). The largest shear coefficient of any cut is 10.4 pC/N in size, with the field along c, and the shear in the plane normal to the field. The crystal isn't polar, so an equal pressure on all sides gives no polarisation.", "The remaining notes are on the crystal's structure and ground state.", "Another structure of this formula, one from Alexandria in space group P3m1, lies 6 meV per atom below the crystal."]}, "run_times": {"this_property": ["r²SCAN DFPT Γ-point phonons, permittivity and Born charges with their ground state (10 atoms, 49 k-points, further k-points of its own for the field's response): 24 s on 16 vCPUs (AMD EPYC).", "r²SCAN single point with Berry-phase polarisation, 5 runs (10 atoms, 6×6×6 k-mesh): 35 to 62 s each on 4 vCPUs (AMD EPYC), summing to 4.2 min.", "Together these used 23 vCPU-minutes."]}}